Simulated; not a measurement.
{"formula": "Sr6CaSn3N2", "space_group": "Cmmm", "property": "optical response and colour of a metal", "method": {"name": "r²SCAN", "program": "dft", "known_error": "In our tests on 21 metals, its reflectance near 633 nm missed the measured one by 4 percentage points in the median, but by 19 to 28 in copper, TiN and AuAl₂, and in an earlier test by 38 in VN."}, "notes": ["The spectrum is that of independent particles, without local fields or spin–orbit coupling. The free electrons' damping isn't calculated, but taken as 0.1 eV. The transitions between bands are smeared by 0.1 eV, and their lifetimes, which would smooth peaks and dips, are left out.", "A reflectance is a flat surface's at normal incidence, and the colour is that of its mirror reflection in daylight. They and ε are means over polarisations. The film is free-standing and has that mean ε, and the sunlight is AM1.5G. The sphere is far smaller than the wavelength, and a value for a range is a mean over photon energy. The dip is the lowest clear local minimum from 390 to 750 nm, and its place is only rough."], "caution": "Some of these results are doubtful; see the notes after them.", "values": {"unscreened_plasma_energy_of_free_electrons_eV": null, "polarisation_of_plasmon_and_onset": "none, as they are those of the mean ε", "lowest_plasmon_eV": null, "interband_onset_eV": null, "reflectance_percent": {"450 nm": 38, "550 nm": 39, "633 nm": 36, "650 nm": 36}, "permittivity_at_633_nm": {"ε1": 9.5, "ε2": 9.8}, "dip_in_reflectance": {"wavelength_nm": 700, "reflectance_percent": 35}, "interband_ε2": {"0.5 eV": 5.9, "0.75 eV": 4.9, "1 eV": 5.3, "1.25 eV": 8.8, "1.5 eV": 16, "2 eV": 11, "3 eV": 13, "5 eV": 4.7}, "colour_CIELAB": {"L*": 68, "a*": -2, "b*": 1, "C*": 2}, "sunlight_absorbed_by_an_opaque_piece_percent": 62, "daylight_through_a_10_nm_film_percent": 38, "width_of_hyperbolic_range_eV": 0.05, "absorption_of_a_small_sphere_in_water_um2_per_um3": {"400 to 700 nm": 13, "700 to 1350 nm": 4.2}, "mean_interband_ε2_from_800_to_2500_nm": 7.9}, "structure": {"cell": {"a": 5.169, "b": 25.008, "c": 5.281}, "sites": [["Sr", "4i", 0, 0.1974, 0], ["Sr", "4i", 0, 0.4054, 0], ["Sr", "4j", 0, 0.0937, 0.5], ["Ca", "2a", 0, 0, 0], ["Sn", "2c", 0.5, 0, 0.5], ["Sn", "4j", 0, 0.2894, 0.5], ["N", "4i", 0, 0.1, 0]], "relaxed_in": "r²SCAN", "starting_structure": "a calculated one from the Open Quantum Materials Database"}, "ground_state": {"method": "r²SCAN", "program": "dft", "energy_above_hull_meV_per_atom": 8, "magnetic_order": "none"}, "notes_on_the_results": {"notes": ["In this method it is a semimetal, whose few free carriers depend on how the Fermi level is smeared. Their plasma energy comes out about 1.5 eV (2.0 along a, 0.5 along b and 1.5 along c), which is too rough to count as a value, and the plasmon gets none either.", "Up to 8 eV, the mean ε₂ of the transitions between bands has local peaks of 16 at 1.5 eV, 12 at 2.2 eV and 13 at 3.1 eV. It is already over 1 at 0.3 eV, the lowest energy that is looked at, so no onset is given.", "At 633 nm, by axis, ε is 12 + 15i along a, 6.0 + 8.0i along b and 11 + 6.8i along c. Depending on the polarisation, it reflects 43% along a, 32% along b and 34% along c, a contrast of 11 points.", "The absorption of a small sphere of it in water has no strong, clear peak between 0.5 and 5 eV, but rises to 105 μm² per μm³ by 5 eV. The sphere's plasmon needs ε₁ near −3.5 and a small ε₂.", "From 0.38 eV to 0.43 eV the crystal is hyperbolic: ε₁ is negative for one polarisation and positive for another, and in both larger in size than ε₂. The loss matters least at 0.40 eV, where ε is −11 + 15i along a, 20 + 6.2i along b and −11 + 10i along c. Its lower end is set by the negative ε₁, and just beyond it ε is −14 + 14i along c. Its upper end is set by the negative ε₁, and just beyond it ε is −7.5 + 7.5i along c."]}, "run_times": {"this_property": ["r²SCAN single point with independent-particle optics (12 atoms, 216 k-points, 128 empty bands): 60 min on 4 vCPUs (AMD EPYC)."]}}